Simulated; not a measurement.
{"formula": "Zr3WFe8", "space_group": "R3m", "property": "electric field gradients and quadrupole couplings", "method": {"name": "r²SCAN", "program": "dft", "known_error": "In our tests on 74 crystals, none a known magnet or with a U, 83 quadrupole couplings lay typically 10% from the measured ones, but small ones can be far off, and in four salts with nearly degenerate d orbitals Fe's Mössbauer splittings were mostly 1.6 to 3 times too large."}, "notes": ["The gradients are for atoms at rest. Vzz is the tensor's principal value of largest size. A coupling is the size of eQVzz/h, for the isotope's tabulated quadrupole moment Q (Stone, IAEA, INDC(NDS)-0833, 2021). A site's number counts its element's sites in the structure's order.", "Spin–orbit coupling is left out, which can move the gradients at and beside W. In our tests it moved some heavy elements' by next to nothing, and Bi's in Bi₂Se₃ by over half.", "The gradients are those of the magnetic state, whose order, uneven filling of the orbitals or slight distortion can give a site a gradient or an asymmetry that the structure's symmetry forbids. Where it makes a site's atoms differ, the largest is given. An NQR line leaves out the hyperfine field of that order, which would split it.", "The remaining notes are on the crystal's structure and ground state.", "r²SCAN puts the magnetic metals Cr, Fe and Co too low in energy beside many of their compounds, so one that has been made can seem unstable, most of all where that element is among its competing phases.", "r²SCAN can give a metal moments that are too large, or that the real one lacks, and can choose the wrong order."], "caution": "Some of these results are doubtful; see the notes after them.", "structure": {"cell": {"a": 4.957, "c": 24.326}, "sites": [["Zr", "3a", 0, 0, 0], ["Zr", "3a", 0, 0, 0.1275], ["Zr", "3a", 0, 0, 0.5065], ["W", "3a", 0, 0, 0.6288], ["Fe", "3a", 0, 0, 0.3147], ["Fe", "3a", 0, 0, 0.8156], ["Fe", "9b", 0.1671, 0.8329, 0.8997], ["Fe", "9b", 0.1675, 0.8325, 0.3975]], "relaxed_in": "r²SCAN", "starting_structure": "a calculated one from the Alexandria database"}, "values": {"sites": {"Zr1": {"Vzz_1e21_V_per_m2": 4.1, "asymmetry": 0.0, "Vzz_axis": "along c (towards a neighbouring Zr)", "isotope": "91Zr", "quadrupole_coupling_size_MHz": 17.4, "highest_NQR_line_MHz": 5.23}, "Zr2": {"Vzz_1e21_V_per_m2": 0.08, "asymmetry": 0.0, "Vzz_axis": "along c (towards a neighbouring Zr)", "isotope": "91Zr", "quadrupole_coupling_size_MHz": 0.321, "highest_NQR_line_MHz": 0.096}, "Zr3": {"Vzz_1e21_V_per_m2": -2.18, "asymmetry": 0.0, "Vzz_axis": "along c (towards a neighbouring W)", "isotope": "91Zr", "quadrupole_coupling_size_MHz": 9.29, "highest_NQR_line_MHz": 2.79}, "W": {"Vzz_1e21_V_per_m2": null}, "Fe1": {"Vzz_1e21_V_per_m2": -4.44, "asymmetry": 0.0}, "Fe2": {"Vzz_1e21_V_per_m2": -4.88, "asymmetry": 0.0}, "Fe3": {"Vzz_1e21_V_per_m2": -4.3, "asymmetry": 0.13}, "Fe4": {"Vzz_1e21_V_per_m2": -5.25, "asymmetry": 0.15}}}, "ground_state": {"method": "r²SCAN", "program": "dft", "energy_above_hull_meV_per_atom": 84, "magnetic_order": "ferrimagnetic"}, "notes_on_the_results": {"notes": ["In 10²¹ V/m², Vzz comes out as −0.1 (asymmetry 0.00) at W. That isn't given as a value, since it changes much with the k-points.", "At Zr2, a coarser mesh of k-points changes the gradient by 7%.", "At Fe1, Fe2, Fe3 and Fe4, a coarser mesh of k-points may change the gradient by up to a quarter, or by 0.04 × 10²¹ V/m² where it is small."]}, "run_times": {"this_property": ["r²SCAN single point with electric field gradients, 2 runs (12 atoms, spin-polarised): 74 s (500 k-points) and 1.8 min (1,323 k-points) on 16 vCPUs (AMD EPYC)."]}}